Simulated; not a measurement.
{"formula": "Tl3Nd2YTe6", "space_group": "C2/m", "property": "electric field gradients and quadrupole couplings", "method": {"name": "r²SCAN+rVV10", "program": "our DFT code", "known_error": "In our tests on 74 crystals, 83 quadrupole couplings of various elements lay typically 10% from the measured ones, and within 25% four times in five, though small ones can be far off."}, "notes": ["The gradients are for atoms at rest. Vzz is the tensor's principal value of largest size. A site's number counts its element's sites in the structure's order.", "Spin–orbit coupling is left out, which can move the gradients at and beside Tl and Te. In our tests it moved some heavy elements' by next to nothing, and Bi's in Bi₂Se₃ by over half.", "We haven't compared a gradient at Tl1 and Tl2 with measurement, so the known error doesn't cover it.", "The remaining notes are on the crystal's structure and ground state.", "Nd is calculated as trivalent, with its 4f electrons held in the core, so their moment and levels are left out. Its PAW file is pslibrary's, regenerated with an added f projector that was set by agreement with VASP.", "Without spin–orbit coupling, a narrow gap in r²SCAN+rVV10 of a compound of Sb, Te, Hg or Tl can be too wide as well as too narrow.", "With spin–orbit coupling a gap in r²SCAN+rVV10 is usually too narrow, so it needn't be nearer the real one than the gap without.", "The ground state's values with spin–orbit coupling are our DFT code's without it, plus the changes that VASP finds in r²SCAN, since our DFT code can't add it with our PAW files that hold 4f electrons in the core."], "caution": "Some of these results are doubtful; see the notes after them.", "structure": {"cell": {"a": 7.78, "b": 13.473, "c": 8.485, "beta": 107.79}, "sites": [["Tl", "2a", 0, 0, 0], ["Tl", "4g", 0, 0.3309, 0], ["Nd", "4h", 0, 0.1663, 0.5], ["Y", "2d", 0, 0.5, 0.5], ["Te", "4i", 0.2481, 0, 0.7225], ["Te", "8j", 0.2363, 0.3369, 0.7201]], "relaxed_in": "r²SCAN+rVV10", "starting_structure": "a calculated one from the Alexandria database"}, "values": {"sites": {"Tl1": {"Vzz_1e21_V_per_m2": -3.51, "asymmetry": 0.86}, "Tl2": {"Vzz_1e21_V_per_m2": -2.96, "asymmetry": 0.21}, "Nd": {"Vzz_1e21_V_per_m2": null}, "Y": {"Vzz_1e21_V_per_m2": -0.79, "asymmetry": 0.46}, "Te1": {"Vzz_1e21_V_per_m2": 3.32, "asymmetry": 0.29, "Vzz_axis": "at 44° to its shortest bond (to Y)"}, "Te2": {"Vzz_1e21_V_per_m2": 3.27, "asymmetry": 0.23, "Vzz_axis": "at 45° to its shortest bond (to Y)"}}}, "ground_state": {"method": "r²SCAN+rVV10", "program": "our DFT code", "energy_above_hull_meV_per_atom": 2, "magnetic_order_without_4f_moments": "none"}, "notes_on_the_results": {"notes": ["In 10²¹ V/m², Vzz comes out as −0.21 (asymmetry 0.48) at Nd. That isn't given as a value, since the 4f electrons are frozen as a round shell, which leaves out their own gradient.", "By Löwdin's projections, Te1's p orbital along the axis of Vzz holds 1.51 electrons, and the two across it 1.54 each on average; Te2's p orbital along the axis of Vzz holds 1.51 electrons, and the two across it 1.54 each on average. These counts move charge from anions to cations, so they compare only between sites with like neighbours, and to about 0.03 electron. In our tests an imbalance of under 0.2 electron followed the gradient poorly.", "Where the asymmetry is near 1, Vzz's sign and axis say little.", "The remaining notes are on the crystal's structure and ground state.", "The ground state's band edges weren't searched for again with spin–orbit coupling, so its gap with that may be too wide."]}, "run_times": {"this_property": ["Our DFT code, r²SCAN+rVV10 single point with electric field gradients (12 atoms, 100 k-points): 13 s on 16 vCPUs (Intel Xeon).", "Our DFT code, r²SCAN+rVV10 single point (12 atoms, 100 k-points): 18 s on 16 vCPUs (Intel Xeon).", "Together these used 8.3 vCPU-minutes."]}}